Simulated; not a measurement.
{"formula": "NiPt8", "space_group": "I4/mmm", "property": "a calculation that gave no result", "of": {"calculation": "the vibrations' shifts with pressure"}, "method": {"name": "the vibrations' shifts with pressure, for the crystal as relaxed in r²SCAN", "program": "dft"}, "notes": ["The remaining notes are on the crystal's structure and ground state.", "r²SCAN can give a metal moments that are too large, or that the real one lacks, and can choose the wrong order."], "caution": "The crystal's structure or ground state is in some doubt; see the notes after the results.", "structure": {"cell": {"a": 8.294, "c": 3.903}, "sites": [["Ni", "2a", 0, 0, 0], ["Pt", "8h", 0.3374, 0.3374, 0], ["Pt", "8i", 0.3289, 0, 0]], "relaxed_in": "r²SCAN", "starting_structure": "a calculated one from the Open Quantum Materials Database"}, "ground_state": {"method": "r²SCAN", "program": "dft", "energy_above_hull_meV_per_atom": 0, "magnetic_order": "ferromagnetic", "kind_of_order_is_decided_in_this_method": false}, "notes_on_the_results": {"notes": ["The force constants of the relaxed, squeezed and stretched cells couldn't all be had. The electrons, or their response, did not reach self-consistency.", "The remaining notes are on the crystal's structure and ground state.", "A distortion to a lower symmetry strains the crystal by up to 0.4%, which is averaged out in the structure that is given.", "Spin–orbit coupling takes the ground state's density of states at the Fermi level from 1.03 to 1.39 per eV per atom. So large a change may come from a sharp peak, and is then unreliable."]}, "run_times": {"this_calculation": ["r²SCAN relaxation in a fixed cell, 9 runs (18 atoms, 324 k-points, spin-polarised): from 52 s (1 step) to 2.6 min (4 steps) on 16 vCPUs (AMD EPYC), summing to 17 min.", "r²SCAN finite-difference Γ-point phonons with their ground state, with its SCF unconverged, 2 runs (18 atoms, 324 k-points, spin-polarised): 66 min to 3.4 h each on 16 vCPUs (Intel Xeon).", "Together these used 77 vCPU-hours."]}}